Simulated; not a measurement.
{"formula": "Ca2MgMn2O8·2H2O", "space_group": "P-1", "property": "magnetic ground state among collinear orders", "method": {"name": "r²SCAN+U (U = 1.7 eV on Mn)", "program": "dft", "known_error": "On oxides and halides with a U in our tests, it told rightly whether a magnet has a net moment or is an antiferromagnet in 158 of 184, missed measured ordered moments by 0.3 μB on average, and gave an order to 10 of 11 that really have none. Its competing phases and elements may have used any of our builds. Put on one zero, their energies agreed within 0.13 meV per atom in nine of ten, but about one magnetic run in fifty ended in another state."}, "notes": ["The moments are spins alone, and a site's is that within a sphere whose radius is about 0.4 of its atom's shortest bond.", "A label such as O3 counts that element's sites, in the structure's order.", "In our tests on oxides, the gap in r²SCAN with a U missed measured ones by 0.5 eV on average, and was about as often too wide as too narrow."], "caution": "Some of these results are doubtful; see the notes after them.", "structure": {"cell": {"a": 5.559, "b": 5.811, "c": 6.965, "alpha": 108.03, "beta": 97.69, "gamma": 108.49}, "sites": [["Ca", "2i", 0.3466, 0.6946, 0.2245], ["Mg", "1a", 0, 0, 0], ["Mn", "2i", 0.329, 0.6665, 0.7534], ["O", "2i", 0.0813, 0.6604, 0.8756], ["O", "2i", 0.0753, 0.9526, 0.2747], ["O", "2i", 0.284, 0.3524, 0.6159], ["O", "2i", 0.3605, 0.8452, 0.6077], ["O", "2i", 0.3949, 0.2483, 0.0546], ["H", "2i", 0.0739, 0.1615, 0.689], ["H", "2i", 0.1569, 0.1202, 0.3995]], "relaxed_in": "r²SCAN+U (U = 1.7 eV on Mn)", "starting_structure": "a calculated one from the Open Quantum Materials Database"}, "values": {"magnetic_order": "antiferromagnetic", "kind_of_order_is_decided_in_this_method": true, "net_moment_μB_per_formula_unit": 0.0, "site_moments_μB": {"Mn": [1.54, -1.54], "O3": [0.03, -0.03], "O5": [0.03, -0.03]}, "list_of_orders": [{"order": "spins opposed in all of the Mn–Mn pairs at 3.97 Å, all at 4.17 Å, all at 4.44 Å and none at 4.88 Å", "energy_meV_per_magnetic_atom": -1.2}, {"order": "the ground state's order (spins opposed in all of the Mn–Mn pairs at 3.97 Å, all at 4.17 Å, all at 4.44 Å and all at 4.88 Å)", "energy_meV_per_magnetic_atom": -1.1}, {"order": "spins opposed in none of the Mn–Mn pairs at 3.97 Å, all at 4.17 Å, all at 4.44 Å and all at 4.88 Å", "energy_meV_per_magnetic_atom": -0.6}, {"order": "spins opposed in all of the Mn–Mn pairs at 3.97 Å, none at 4.17 Å, none at 4.44 Å and all at 4.88 Å", "energy_meV_per_magnetic_atom": -0.5}, {"order": "parallel spins", "energy_meV_per_magnetic_atom": 0}]}, "ground_state": {"method": "r²SCAN+U", "program": "dft", "energy_above_hull_meV_per_atom": 70}, "notes_on_the_results": {"notes": ["By their coarse meshes of k-points, the list's energies can be several meV off.", "Spins are opposed in all of the Mn–Mn pairs at 3.97 Å and in all at 4.17 Å. The spins form alternating (001) layers, 3.2 Å apart.", "This is the lowest state found from 17 collinear starts. The list's distances and energies, per Mn, are from rougher runs with fewer k-points, on the structure relaxed from parallel spins. With the full k-points, and relaxed only where that promised a gain, this state lies 1.1 meV per Mn below parallel spins. Relaxing this order promised next to no gain, so its structure is the one to which the parallel start relaxed. The order that is lowest in the list has no final run to set against this one, so the pattern of the opposed spins is in doubt. The list leaves out further states, from −0.5 up.", "The electrons with a U may settle in several states, and this is the lowest that a search found in this cell."]}}